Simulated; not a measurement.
{"formula": "FeSnSbO6", "space_group": "P4_2nm", "property": "a calculation that gave no result", "of": {"calculation": "magnetocrystalline anisotropy", "settings": {"functional": "r2SCAN", "self-consistent": false}}, "method": {"name": "magnetocrystalline anisotropy, for the crystal as relaxed in r²SCAN+U (U = 2.5 eV on Fe)", "program": "dft"}, "notes": ["The remaining notes are on the crystal's structure and ground state.", "In our tests on oxides, the gap in r²SCAN with a U missed measured ones by 0.5 eV on average, and was about as often too wide as too narrow.", "r²SCAN+U can choose the wrong magnetic order, or give one to a crystal that really has none."], "structure": {"cell": {"a": 4.686, "c": 9.366}, "sites": [["Fe", "2a", 0, 0, 0], ["Sn", "2a", 0, 0, 0.3321], ["Sb", "2a", 0, 0, 0.666], ["O", "4c", 0.19, 0.19, 0.8298], ["O", "4c", 0.1994, 0.1994, 0.1641], ["O", "4c", 0.195, 0.195, 0.5045]], "relaxed_in": "r²SCAN+U (U = 2.5 eV on Fe)", "starting_structure": "a guess, made by putting other elements into another crystal's structure, and relaxing or resizing it with learned potentials"}, "ground_state": {"method": "r²SCAN+U", "program": "dft", "energy_above_hull_meV_per_atom": 0, "magnetic_order": "antiferromagnetic"}, "notes_on_the_results": {"notes": ["The anisotropy is not settled, since the spins' response to spin–orbit coupling comes out unstable. An unstable response may be the method's fault, or the calculated collinear order may be no minimum."]}, "run_times": {"this_calculation": ["r²SCAN single point with force-theorem magnetic anisotropy, stopped by an error, 3 runs (36 atoms, 45 k-points, spin-polarised): 2.7 to 3.5 min each on 16 vCPUs (AMD EPYC), summing to 9.1 min."]}}